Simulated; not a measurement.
{"formula": "Ba2Ca2BiSbO", "space_group": "I4mm", "property": "Seebeck coefficient against doping and temperature", "of": {"carriers": "electrons"}, "method": {"name": "Boltzmann equation at a constant relaxation time, on r²SCAN's bands with spin–orbit coupling and without rVV10", "program": "Our DFT code and BoltzTraP2 26.3.1", "known_error": "In our tests on 18 doped crystals with gaps under 1 eV in r²SCAN, it missed 76 measured coefficients by 24 μV/K in the median, and nine in ten by under 100."}, "notes": ["BoltzTraP2 interpolated the bands from 99 k-points that symmetry leaves distinct, and misses further points near the edges by about 1 meV.", "The undoped values hang on the gap, and the coefficient above all on the assumption that electrons and holes have the same relaxation time. At 300 K they hold only for a perfect crystal, since a real one's defects can outnumber so few carriers.", "Each mass is that of one parabolic band with as many electrons and the same conductivity or Seebeck coefficient. Those are of the electrons alone, and count the undoped crystal's own among them.", "The values without an axis are for grains of all orientations side by side.", "While one sign of carrier conducts, the coefficient depends on how the relaxation time changes with energy, and not on its length. The second set of values has scattering in proportion to the density of states, which in doped crystals missed measurements by more, nearly always falling short, and sometimes had the wrong sign.", "The highest power factor is sought among the dopings of 10¹⁷ to 10²¹ per cm³ that give the coefficient the carriers' own sign, and leave the Fermi level within 0.5 eV of the gap.", "Doping only moves the Fermi level in the static crystal's bands, which is crude at 10²¹ per cm³. Phonon drag and polarons are left out, and whether the crystal can be so doped or so heated isn't calculated.", "The remaining notes are on the crystal's structure and ground state.", "The ground state's two gaps alone don't show whether spin–orbit coupling has inverted the bands.", "Without spin–orbit coupling, the gap in r²SCAN+rVV10 of a compound of Pb, Bi or Po can be far wider than the real one, as it is in PbTe and Bi₂Te₃.", "With spin–orbit coupling a gap in r²SCAN+rVV10 is usually too narrow, unless the bands are inverted, so it needn't be nearer the real one than the gap without."], "caution": "Some of these results are doubtful; see the notes after them.", "values": {"net_doping_per_cm3": [1e+18, 1e+19, 1e+20, 1e+21], "seebeck_coefficient_microvolt_per_K": {"300 K": [-297, -129, -42, null], "600 K": [-128, -207, -83, null], "900 K": [-31, -163, -121, null]}, "seebeck_coefficient_with_scattering_by_density_of_states_microvolt_per_K": {"300 K": [-234, -74, -3, null], "600 K": [-160, -138, -21, null], "900 K": [-76, -128, -46, null]}, "seebeck_coefficient_by_axis_microvolt_per_K": {"a": {"300 K": [-297, -129, -43, null], "600 K": [-120, -206, -86, null], "900 K": [-24, -160, -123, null]}, "c": {"300 K": [-312, -141, -25, null], "600 K": [-308, -214, -40, null], "900 K": [-228, -220, -65, null]}}, "conductivity_over_relaxation_time_1e18_per_ohm_m_s": {"300 K": [0.17, 1.5, 9.0, null], "600 K": [0.31, 1.2, 8.4, null], "900 K": [1.0, 1.4, 7.7, null]}, "conductivity_over_relaxation_time_by_axis_1e18_per_ohm_m_s": {"a": {"300 K": [0.24, 2.1, 13, null], "600 K": [0.45, 1.8, 12, null], "900 K": [1.5, 2.0, 11, null]}, "c": {"300 K": [0.023, 0.22, 1.5, null], "600 K": [0.037, 0.19, 1.2, null], "900 K": [0.1, 0.19, 0.95, null]}}, "undoped_seebeck_coefficient_microvolt_per_K": {"300 K": -7, "600 K": -5, "900 K": -8}, "undoped_seebeck_coefficient_with_scattering_by_density_of_states_microvolt_per_K": {"300 K": -148, "600 K": -93, "900 K": -63}, "undoped_seebeck_coefficient_by_axis_microvolt_per_K": {"a": {"300 K": 4, "600 K": 4, "900 K": -1}, "c": {"300 K": -334, "600 K": -286, "900 K": -223}}, "undoped_conductivity_over_relaxation_time_1e18_per_ohm_m_s": {"300 K": 0.01, "600 K": 0.28, "900 K": 1.0}, "undoped_conductivity_over_relaxation_time_by_axis_1e18_per_ohm_m_s": {"a": {"300 K": 0.015, "600 K": 0.41, "900 K": 1.5}, "c": {"300 K": 0.00097, "600 K": 0.027, "900 K": 0.094}}, "undoped_carriers_of_each_sign_per_cm3": {"300 K": 3.2e+16, "600 K": 1.2e+18, "900 K": 5.4e+18}, "fermi_level_above_the_conduction_band_bottom_eV": {"300 K": [-0.02, 0.06, 0.25, null], "600 K": [-0.08, 0.02, 0.23, null], "900 K": [-0.09, -0.03, 0.2, null]}, "conductivity_mass_in_electron_masses": {"300 K": [0.17, 0.19, 0.31, null], "600 K": [0.22, 0.23, 0.33, null], "900 K": [0.27, 0.28, 0.37, null]}, "seebeck_mass_in_electron_masses": {"300 K": [0.22, 0.23, 0.31, null], "600 K": [0.25, 0.26, 0.31, null], "900 K": [0.28, 0.29, 0.33, null]}, "highest_power_factor_over_relaxation_time_1e10_W_per_m_K2_s": {"300 K": 2.4, "600 K": 6.5, "900 K": 11}, "doping_at_that_power_factor_per_cm3": {"300 K": 9e+18, "600 K": 3e+19, "900 K": 9e+19}, "seebeck_coefficient_at_that_power_factor_microvolt_per_K": {"300 K": -139, "600 K": -134, "900 K": -127}, "gap_of_these_bands_eV": 0.24}, "structure": {"cell": {"a": 4.908, "c": 17.73}, "sites": [["Ba", "2a", 0, 0, 0], ["Ba", "2a", 0, 0, 0.3293], ["Ca", "4b", 0, 0.5, 0.1623], ["Bi", "2a", 0, 0, 0.7914], ["Sb", "2a", 0, 0, 0.5368], ["O", "2a", 0, 0, 0.1616]], "relaxed_in": "r²SCAN+rVV10", "starting_structure": "a calculated one from the Open Quantum Materials Database"}, "ground_state": {"method": "r²SCAN+rVV10", "program": "our DFT code", "energy_above_hull_meV_per_atom": 1, "magnetic_order": "none"}, "repeats": [{"of": "Boltzmann transport at a constant relaxation time", "report": ["Where the record gives no value, any figure that this repeat has for it isn't a value either.", "It rests on VASP's bands in r²SCAN, with spin–orbit coupling. Only the bands were repeated. Any amount by which they were moved apart is set by the first code's gaps, and is unchecked. The interpolation, the sums and what is assumed of the scattering are the same for both codes.", "The bands then have a gap of 0.27 eV.", "At the same dopings, the Seebeck coefficients in μV/K are −301, −131, −43 and none at 300 K; −158, −211, −84 and none at 600 K; −37, −180, −122 and none at 900 K.", "Undoped, the coefficient is −8 at 300 K; −7 at 600 K; −9 at 900 K.", "The doped conductivities over the relaxation time, in 10¹⁸/(Ω m s), are 0.16, 1.4, 9.0 and none at 300 K; 0.26, 1.2, 8.4 and none at 600 K; 0.91, 1.3, 7.7 and none at 900 K."], "run_times": {"this_calculation": ["BoltzTraP2, band interpolation and Boltzmann transport (7 atoms, 12 bands, 99 irreducible k-points): 12 s on 4 vCPUs (AMD EPYC).", "BoltzTraP2, band interpolation and search for valleys (7 atoms, 12 bands, 99 irreducible k-points): 10 s on 4 vCPUs (AMD EPYC)."]}}], "notes_on_the_results": {"notes": ["The undoped crystal's own electrons and holes change the coefficient by 10 μV/K or more up to 10¹⁸ per cm³ at 600 K and up to 10¹⁹ at 900 K, and the second set's often at heavier doping and lower temperature too. Those values hang on the gap, and on giving electrons and holes the same relaxation time. r²SCAN usually makes a gap too narrow. HSE06 gives these bands a gap of 0.39 eV.", "The bands have a gap of 0.24 eV, against a gap of 0.68 eV without spin–orbit coupling.", "Within 0.3 eV of their bottom, the conduction bands have minima at the zone-boundary point k = (0, 0, 1) (one valley). Here k is in the reciprocal axes of the conventional cell. Valleys with a barrier of under 15 meV between them count as one.", "A null Seebeck coefficient at one doping is where the Fermi level would lie over 0.5 eV beyond the gap, which wasn't calculated."]}, "run_times": {"this_property": ["Our DFT code, r²SCAN single point, 2 runs (7 atoms): 8 s (75 k-points) and 12 s (243 k-points) on 4 vCPUs (AMD EPYC).", "Our DFT code, r²SCAN single point with band energies, 2 runs (7 atoms, 100 k-points): 12 s (bands at 3 k-points) and 23 s (bands at 61 k-points) on 4 vCPUs (AMD EPYC).", "Our DFT code, r²SCAN+SOC single point with band energies, 4 runs (7 atoms, 100 k-points): from 11 s (bands at 15 k-points) to 30 s (bands at 30 k-points) on 16 vCPUs (AMD EPYC), summing to 70 s.", "BoltzTraP2, band interpolation and Boltzmann transport (7 atoms, 12 bands, 99 irreducible k-points): 9 s on 4 vCPUs (AMD EPYC).", "BoltzTraP2, band interpolation and search for valleys (7 atoms, 12 bands, 99 irreducible k-points): 7 s on 4 vCPUs (AMD EPYC).", "Together these used 23 vCPU-minutes."]}}